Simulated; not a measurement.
{"formula": "NaAgSnSe3", "space_group": "P2_1/m", "property": "electric field gradients and quadrupole couplings", "method": {"name": "r²SCAN+rVV10", "program": "dft", "known_error": "In our tests on 74 crystals, 83 quadrupole couplings of various elements lay typically 10% from the measured ones, and within 25% four times in five, though small ones can be far off."}, "notes": ["The gradients are for atoms at rest. Vzz is the tensor's principal value of largest size. A coupling is the size of eQVzz/h, for the isotope's tabulated quadrupole moment Q (Stone, IAEA, INDC(NDS)-0833, 2021). A site's number counts its element's sites in the structure's order.", "Spin–orbit coupling is left out, which can move the gradients at and beside Sn. In our tests it moved some heavy elements' by next to nothing, and Bi's in Bi₂Se₃ by over half.", "The remaining notes are on the crystal's structure and ground state.", "r²SCAN+rVV10 puts Cu's and Ag's filled d levels too high, so such a compound's gap is typically 0.6 to 1.1 eV too narrow, and can close."], "structure": {"cell": {"a": 7.393, "b": 4.01, "c": 10.375, "beta": 103.79}, "sites": [["Na", "2e", 0.1362, 0.25, 0.1595], ["Ag", "2e", 0.8723, 0.25, 0.4535], ["Sn", "2e", 0.3848, 0.25, 0.8236], ["Se", "2e", 0.0267, 0.25, 0.7085], ["Se", "2e", 0.5202, 0.25, 0.3226], ["Se", "2e", 0.7117, 0.25, 0.0045]], "relaxed_in": "r²SCAN+rVV10", "starting_structure": "a calculated one from the Alexandria database"}, "values": {"sites": {"Na": {"Vzz_1e21_V_per_m2": 0.61, "asymmetry": 0.37, "Vzz_axis": "at 83° to its shortest bond (to Se)", "isotope": "23Na", "quadrupole_coupling_size_MHz": 1.55, "highest_NQR_line_MHz": 0.79}, "Ag": {"Vzz_1e21_V_per_m2": -4.66, "asymmetry": 0.03}, "Sn": {"Vzz_1e21_V_per_m2": -7.13, "asymmetry": 0.51}, "Se1": {"Vzz_1e21_V_per_m2": 27.8, "asymmetry": 0.65}, "Se2": {"Vzz_1e21_V_per_m2": -19.1, "asymmetry": 0.62}, "Se3": {"Vzz_1e21_V_per_m2": 14.5, "asymmetry": 0.28}}}, "ground_state": {"method": "r²SCAN+rVV10", "program": "dft", "energy_above_hull_meV_per_atom": 41, "magnetic_order": "none"}, "run_times": {"this_property": ["r²SCAN+rVV10 single point with electric field gradients (12 atoms, 140 k-points): 13 s on 16 vCPUs (Intel Xeon)."]}}